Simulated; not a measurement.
{"property": "capture of carriers at a defect's level", "host": "zircon, ZrSiO₄", "formula": "ZrSiO4", "space_group": "I4_1/amd", "defect": "N on a site of O", "symbol": "N_O", "level": "(+2/+1)", "method": "Every value is calculated by DFT, and not measured, in our plane-wave PAW DFT code. Each is under its method's name: the screened hybrid HSE06; DD-r²SCAN, which is r²SCAN with a share of 1/ε∞ = 0.257 of unscreened exact exchange; the middle-range hybrid HISS; or plain r²SCAN, whose gap is too narrow. The cell has 180 sites, on r²SCAN's lattice, with one mean-value k-point and smooth cutoffs centred on 510 eV (HSE06 and HISS) and 540 eV (DD-r²SCAN and r²SCAN). Each charge's start came from a search of many sites, shapes and spins in r²SCAN and HSE06, on an earlier build. HSE06 relaxed those starts. To find two states that a downhill path joins, one charge's structure is then given the other charge and relaxed. Each method relaxed both states at those spins, and followed each along the line through the minima, with closed shells kept unpolarised. Lower electronic states were searched for at both minima's structures, and not at the other points. The points take a looser SCF tolerance than the default, which moved a test's energy by under 0.2 meV. Where the carrier leaves its orbital on the defect, the difference of the two curves is extended as a straight line. Levels have Kumagai and Oba's correction (Phys. Rev. B 89, 195205), and count from that method's own band edges. The ions beyond the cell are added, as a second vibration that a point charge displaces, to the relaxation energies, Huang–Rhys factors, light, barriers and cross-sections. Cross-sections follow Alkauskas, Yan and Van de Walle (Phys. Rev. B 90, 075202), on each method's anharmonic curves. All take HSE06's electron–phonon coupling with the bands within 26 meV of the edge, uncorrected for the cell's charge, and a point charge's Sommerfeld factor at HSE06's harmonic mean mass. That analysis is by our own code. There is no spin–orbit coupling, dispersion term, vibrational entropy or narrowing of the gap by vibrations.", "lab_check": {"result": "This kind missed most of the marks that were set before it was compared with measurements. Only its levels passed. The figures are HSE06's, mostly for Si, Ge and GaN, and no gate oxide or silicon nitride was checked.", "levels": "Passed in HSE06 and DD-r²SCAN, and missed in the other two. 55 of 57 were found, and missed by 0.13 eV on average (10% of the gap), and by up to 0.67. DD-r²SCAN's missed by 0.13, HISS's by 0.18 and r²SCAN's by 0.28. Differences within a host missed by 0.14 eV, which is 90% of their mean size, though those over 0.2 eV had the right sign in 93% of pairs. The only three in oxides (Ga₂O₃ and ZnO) were all about 0.4 eV too shallow (34 to 71% of their depth). HSE06's gaps of GaN and AlN are 8% too narrow, and the other hybrids' 5 to 16% too wide. Oxides' gaps may be further off.", "relaxation_energies": "Missed. 20 were too large by 0.17 eV on average (53% of the measured mean), as an offset and not a factor, and the other hybrids' were larger still. In GaN about 0.07 eV of that comes from how the measured ones are defined. Changes within a host were good to 28%, and those over 0.1 eV had the right sign in 96% of pairs. Ten phonon energies were 37% too low, largely as they leave out the ions beyond the cell.", "light": "Missed. All 16 energies were too low, by 0.45 eV on average (17%; DD-r²SCAN's missed by 12% and HISS's by 11%) and by up to 1.3 in ZnO, though changes over 0.2 eV within a host all had the right sign. Ten widths in GaN were within 11% on average, but their order was unreliable.", "cross_sections": "Missed badly. 30 of 44 got a value. The 16 that release under three times their relaxation energy were off by a median factor of 10, and by up to 10⁵. The other 14 were off by a median factor of about 6,000, and by up to 10¹⁰ or more, nearly all too low, as were all 7 at attractive centres.", "barriers": "Missed. The cross-sections' own had a value for only 11, which missed by 0.02 eV on average, or as much as their size. Of the 16 classical barriers on the curves, 8 were under 0.1 eV, and the rest were 0.12 to 2.3 eV. So a high barrier or a small cross-section here doesn't show that the real capture is slow."}, "known_error": "A random sample, of 69 levels of 25 defects, was repeated in HSE06 in a cell about twice as large, at one k-point. In gaps over 2 eV the levels moved by 0.3% of the gap on average, the relaxation energies by 1.5% of their mean and the barriers by 5% of theirs. In narrower gaps those were 1.3%, 7% and 27%, the last mostly in a few cases. Cross-sections typically moved under twofold, but at worst by over 10⁵ (in Ge). By the later, fuller set of those repeats, about one in nine distances between the minima, and one in seven Huang–Rhys factors, moved by 10% or more. Searching 26 crossings in all coordinates changed their barriers by about 20% of their mean, and lowered 5 by over 0.1 eV. In a small cell, VASP's HSE06 repeated 172 sums of the two relaxation energies to 0.3% of their mean in the wider gaps, and to 0.5% in the narrower. In one more it ended in another electronic state, and was 55% higher. A barrier that rests on an extended curve is rough. Searching 61 defects again, with three times the random moves, found a lower state at 7 of their 183 stable charges (4%).", "definitions": "Q is the mass-weighted distance along the straight line from the higher charge's minimum (x = 0) to the lower's (x = 1). A charge's relaxation energy is its energy at the other's structure above its own minimum. Its phonon energy is from the cell's curvature along Q about that minimum, and its Huang–Rhys factor counts the phonons in its relaxation. A barrier on the curves is the least classical energy at which the two states meet, with the carrier at its band's edge. Tunnelling or a crossing off the line can make a real activation energy far lower, and a repulsive centre's field adds to it. Marcus's is (released − λ)²/4λ, for the mean relaxation energy λ, where the two are within twofold. A capture is inverted if it releases more than the final charge's relaxation energy. Light's energies are vertical ones, between the level and that band's edge. They're given where they lie in the gap and both charges keep the carrier on the defect, and don't show that it glows. A width is at half height, for a Gaussian. It takes one vibration along the line for all those in the cell, and so is narrower than they would give wherever soft and stiff ones both take part. A cross-section is for direct capture by many phonons alone, into one final structure, and is the coefficient over √(3kT/m), with the density-of-states mass. It leaves out capture through excited or hydrogen-like states, other vibrations, Auger capture and light, so a real one can be far larger. The carrier is taken to be in its band, though many oxides trap holes by themselves. A host's atom between the sites, with an empty site beside it, has sometimes just swung aside by about 1 Å, with its bonds whole. A small v is a vacancy.", "band_gap_eV": {"HSE06": 6.46, "DD-r²SCAN": 7.68, "HISS": 7.42, "r²SCAN": 5.24}, "level_above_valence_band_eV": {"HSE06": 1.49, "DD-r²SCAN": 2.22, "HISS": 2.13, "r²SCAN": 0.67}, "distance_between_the_minima_u½Å": {"HSE06": 1.82, "DD-r²SCAN": 1.84, "HISS": 1.84, "r²SCAN": 1.77}, "longest_move_of_an_atom_Å": {"HSE06": 0.12, "DD-r²SCAN": 0.12, "HISS": 0.11, "r²SCAN": 0.12}, "part_of_each_relaxation_energy_from_ions_beyond_the_cell_eV": 0.29, "states": [{"charge": 2, "net_spin_μB": 1, "structure_in_HSE06": "One N lies 0.91 Å from a 3-fold site of O, with 1 O at 1.39 Å, 1 Si at 1.84 Å and 1 Zr at 2.21 Å.", "relaxation_is_a_rough_one_from_an_extended_curve_in": "r²SCAN", "relaxation_energy_eV": {"HSE06": 1.23, "DD-r²SCAN": 1.32, "HISS": 1.36, "r²SCAN": 1.07}, "phonon_energy_meV": {"HSE06": 49, "DD-r²SCAN": 51, "HISS": 51, "r²SCAN": 48}, "Huang_Rhys_factor": {"HSE06": 22.0, "DD-r²SCAN": 23.0, "HISS": 24.0, "r²SCAN": 19.0}}, {"charge": 1, "net_spin_μB": 0, "structure_in_HSE06": "One N lies 0.80 Å from a 3-fold site of O, with 1 O at 1.51 Å, 1 Si at 1.73 Å and 1 Zr at 2.09 Å.", "relaxation_energy_eV": {"HSE06": 1.29, "DD-r²SCAN": 1.36, "HISS": 1.39, "r²SCAN": 1.2}, "phonon_energy_meV": {"HSE06": 51, "DD-r²SCAN": 52, "HISS": 53, "r²SCAN": 50}, "Huang_Rhys_factor": {"HSE06": 23.0, "DD-r²SCAN": 23.0, "HISS": 24.0, "r²SCAN": 21.0}}], "electron_capture": {"reaction": "N_O(+2) + e⁻ → N_O(+1)", "centre": "attractive", "energy_released_eV": {"HSE06": 4.97, "DD-r²SCAN": 5.46, "HISS": 5.29, "r²SCAN": 4.56}, "barrier_on_the_curves_eV": {"HSE06": "over 2.5", "DD-r²SCAN": "over 2.5", "HISS": "over 2.5", "r²SCAN": "over 2.5"}, "Marcus's_barrier_eV": {"HSE06": "over 2.5", "DD-r²SCAN": "over 2.5", "HISS": "over 2.5", "r²SCAN": "over 2.5"}, "emitted_light_eV": {"HSE06": 3.68, "DD-r²SCAN": 4.1, "HISS": 3.9, "r²SCAN": 3.36}, "its_width_at_0_K_eV": {"HSE06": 0.66, "DD-r²SCAN": 0.67, "HISS": 0.68, "r²SCAN": 0.64}, "absorbed_light_that_frees_the_carrier_eV": {"HSE06": 6.2, "DD-r²SCAN": 6.78, "HISS": 6.65}, "doubts_on_the_cross_section": "In HSE06 the capture releases over three times its relaxation energy, where one vibration gives far too little, and other routes usually take over. An attractive centre often captures much faster through its hydrogen-like states.", "direct_multiphonon_cross_section_at_300_K_cm²": {"HSE06": "under 1e-24", "DD-r²SCAN": "under 1e-24", "HISS": "under 1e-24", "r²SCAN": "under 1e-24"}, "in_HSE06": {"coupling_eV_per_u½Å": 0.014, "coupling_taken_at": "N_O(+1)", "Sommerfeld_factor_at_300_K": 46.0}}, "hole_capture": {"reaction": "N_O(+1) + h⁺ → N_O(+2)", "centre": "repulsive", "energy_released_eV": {"HSE06": 1.49, "DD-r²SCAN": 2.22, "HISS": 2.13, "r²SCAN": 0.67}, "barrier_rests_on_an_extended_curve_in": "r²SCAN", "barrier_on_the_curves_eV": {"HSE06": 0.02, "r²SCAN": 0.04}, "Marcus's_barrier_eV": {"HSE06": 0.01, "DD-r²SCAN": 0.15, "HISS": 0.1, "r²SCAN": 0.05}, "emitted_light_eV": {"HSE06": 0.26, "DD-r²SCAN": 0.9, "HISS": 0.77}, "its_width_at_0_K_eV": {"DD-r²SCAN": 0.65}, "absorbed_light_that_frees_the_carrier_eV": {"HSE06": 2.78, "DD-r²SCAN": 3.58, "HISS": 3.51, "r²SCAN": 1.87}, "direct_multiphonon_cross_section_at_300_K_cm²": {"HSE06": 2e-18, "DD-r²SCAN": 7.3e-20, "HISS": 2.2e-19, "r²SCAN": 6.8e-19}, "its_range_among_the_hybrids_in_decades": 1.4, "in_HSE06": {"coupling_eV_per_u½Å": 0.026, "coupling_taken_at": "N_O(+2)", "Sommerfeld_factor_at_300_K": 0.00026, "coefficient_at_300_K_cm³_per_s": 1.2e-11, "cross_section_cm²": {"150 K": 1.6e-19, "450 K": 6.1e-18}, "its_activation_energy_near_300_K_eV": 0.08}}, "agreement_between_methods": {"the_level_lies": {"in the gap's lower half": "HSE06, DD-r²SCAN, HISS and r²SCAN"}, "the_lower_barrier_on_the_curves_is": {"the hole's": "HSE06, DD-r²SCAN, HISS and r²SCAN"}, "the_electron's_capture_is": {"inverted": "HSE06, DD-r²SCAN, HISS and r²SCAN"}, "the_hole's_capture_is": {"inverted": "HSE06, DD-r²SCAN and HISS", "not inverted": "r²SCAN"}, "range_of_λ_among_the_hybrids_as_percent_of_its_mean": 8}, "atoms_in_HSE06": {"orbital_that_takes_the_carrier": "By Löwdin's projections at x = 0.5 and one k-point, which can make like atoms differ, it has 71% on N1 (mostly p) and 6% on O1 (mostly p), and 0% on the half of the atoms that is furthest from the defect.", "bonds_and_near_distances_that_change_most_Å_from_+2_to_+1": ["Zr1–O1 2.446 → 2.317", "Zr1–N1 2.209 → 2.089", "O1–N1 1.391 → 1.507", "Si1–N1 1.835 → 1.726", "Zr1–O6 2.107 → 2.178", "Zr2–O1 2.531 → 2.462"], "columns": "atom | place at x = 0, in Å from the defect's middle | move to x = 1, in Å | moments at x = 0 and 1, in μB | Bader charges likewise", "nearest_atoms": ["N1 | 0.00 0.00 0.00 | -0.03 0.04 -0.10 | 0.69 0.00 | -0.63 -1.16", "O1 | 0.60 -0.95 0.82 | 0.00 -0.07 -0.04 | 0.10 0.00 | -0.98 -1.10", "Si1 | -0.32 1.70 0.60 | 0.00 -0.10 -0.04 | 0.04 0.00 | 3.27 3.27", "Zr1 | -0.51 -1.79 -1.19 | 0.01 0.08 0.05 | 0.01 0.00 | 2.75 2.74", "O2 | -1.69 -1.65 0.83 | -0.04 -0.10 0.05 | 0.04 0.00 | -1.53 -1.54", "Si2 | -0.62 -1.49 2.00 | 0.03 -0.01 -0.04 | 0.02 0.00 | 3.29 3.29", "O3 | 0.85 1.86 1.66 | -0.01 -0.03 0.00 | 0.01 0.00 | -1.53 -1.52", "O4 | 1.66 -1.64 -1.42 | 0.03 -0.03 -0.01 | 0.01 0.00 | -1.53 -1.53", "O5 | -0.38 2.62 -0.69 | -0.02 0.01 0.01 | 0.01 0.00 | -1.55 -1.54", "Zr2 | 3.02 -1.58 0.43 | -0.05 0.01 -0.01 | 0.01 0.00 | 2.80 2.80", "O6 | -0.44 -2.82 -3.03 | 0.01 0.01 0.01 | 0.00 0.00 | -1.51 -1.53"]}, "curves_in_HSE06": {"columns": "x | Q in u½Å | the cell's energy in eV above its own minimum, of N_O(+2) | of N_O(+1). Brackets mark a point that the curve leaves out, as one charge's electrons are changing their state there or before it, and a dash one that wasn't obtained.", "points": ["-1.61 | -2.93 | 2.608 | 6.489", "-1.19 | -2.17 | 1.405 | 4.627", "-0.78 | -1.43 | 0.604 | 3.109", "-0.38 | -0.70 | 0.142 | 1.890", "0.00 | 0.00 | 0.000 | 1.001", "0.25 | 0.46 | 0.060 | 0.567", "0.50 | 0.91 | 0.238 | 0.254", "0.75 | 1.37 | 0.532 | 0.064", "1.00 | 1.82 | 0.936 | 0.000", "1.37 | 2.49 | 1.706 | 0.143", "1.76 | 3.20 | (2.431) | 0.605", "2.14 | 3.90 | – | 1.404", "2.55 | 4.64 | – | 2.602"]}, "host_crystal": {"primitive_cell_Å": ["3.3114 3.3114 2.9940", "-3.3114 -3.3114 2.9940", "3.3114 -3.3114 -2.9940"], "supercell_matrix": [[-3, -2, -2], [2, 0, -1], [0, -1, 2]], "nearest_image_Å": 13.8, "means_over_directions_in_r²SCAN": {"optical_permittivity": 3.89, "static_permittivity": 12.4, "mean_longitudinal_optical_phonon_meV": 97}, "masses_of_one_band_and_valley_in_HSE06": {"electron": {"density_of_states": 4.3, "harmonic_mean": 3.1}, "hole": {"density_of_states": 3.8, "harmonic_mean": 2.2}}}, "notes_on_the_results": {"notes_with_values_in_HSE06_unless_they_name_another_method": ["N_O(+2) is never the lowest charge (a negative U), by at least 0.55 eV: +4 and 0 are equal at 1.60 eV from the valence band's edge.", "The search for starts, in HSE06 or r²SCAN, met a state well under its own lowest N_O(+2), at this charge or another, in which the host had rearranged further or another defect had formed. That state wasn't taken as a start.", "This N_O(+1) lies 0.31 eV above the lowest that was found at that charge, and so is metastable. The level between the two charges' lowest states is at 1.18 eV from the valence band's edge.", "N_O(+1) is never the lowest charge (a negative U), by at least 0.12 eV: +4 and 0 are equal at 1.60 eV from the valence band's edge.", "The search for starts, in HSE06 or r²SCAN, met a state well under its own lowest N_O(+1), at this charge or another, in which the host had rearranged further or another defect had formed. That state wasn't taken as a start."]}, "run_times": ["HSE06 relaxation and search for lower electronic states in our DFT code, 4 runs (180 atoms): 25 to 52 s each on one H100.", "HSE06 in our DFT code: both charges' relaxations, the points of both curves, and the searches for lower electronic states (180 atoms): 187 s on one H100.", "HSE06 relaxation of the perfect supercell, and band edges in the primitive cell, in our DFT code (180 atoms): 14 s on one H100.", "HSE06 electron–phonon couplings with the band edges in our DFT code (180 atoms): 227 s on one H100.", "DD-r²SCAN in our DFT code: both charges' relaxations, the points of both curves, and the searches for lower electronic states (180 atoms): 243 s on one H100.", "DD-r²SCAN relaxation of the perfect supercell, and band edges in the primitive cell, in our DFT code (180 atoms): 16 s on one H100.", "HISS in our DFT code: both charges' relaxations, the points of both curves, and the searches for lower electronic states (180 atoms): 240 s on one H100.", "HISS relaxation of the perfect supercell, and band edges in the primitive cell, in our DFT code (180 atoms): 27 s on one H100.", "r²SCAN in our DFT code: both charges' relaxations, the points of both curves, and the searches for lower electronic states (180 atoms): 839 s on 32 vCPUs (AMD EPYC 9755).", "r²SCAN relaxation of the perfect supercell, and band edges in the primitive cell, in our DFT code (180 atoms): 18 s on 32 vCPUs (AMD EPYC)."]}